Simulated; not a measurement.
{"series": "Responses to fields and strains: ZrO2 with 2 Sn on cation sites, in a cell of 32 formula units, as a (001) film", "what_changes": "the strain", "about": "These values are gathered from the members' own records, and the series may have further members that aren't given here. A pair of members is compared in the methods that have both. The methods disagree on it if two put it in opposite orders, each by more than any stated margin, and it's otherwise too close to tell if one is within that margin. Signs are counted likewise. A percentage is null where the mean size is within the margin. Agreement between methods doesn't show that they're right.", "quantities": [{"quantity": "the polar phase's static permittivity normal to the film", "methods_and_checks": ["DFT, for one domain at 0 K, from structures that the learned potential PET-MAD proposed. Each functional has its own relaxations. Against measurements, the static permittivity of stress-free cells in r²SCAN+rVV10 had errors of −31 to +145% (8 values) in HfO2 and its alloys and −11 to +27% (6 values) in ZrO2 and its alloys."], "members": [{"member": "-2%", "r²SCAN+rVV10": 25.7, "r²SCAN": 26.7, "PBEsol": 26.5, "LDA": 24.8}, {"member": "0%", "r²SCAN+rVV10": 27.7, "r²SCAN": 29.0, "PBEsol": 28.3, "LDA": 26.0}, {"member": "2%", "r²SCAN+rVV10": 29.3, "r²SCAN": 30.6, "PBEsol": 30.2, "LDA": 28.2}], "agreement": {"margin": 0.3, "all methods": {"on_each_member's_sign": {"agree": 3, "disagree": 0}, "on_each_pair's_order": {"agree": 3, "disagree": 0}}, "r²SCAN against r²SCAN+rVV10": {"on_each_member's_sign": {"agree": 3, "disagree": 0}, "on_each_pair's_order": {"agree": 3, "disagree": 0}, "mean_difference": 1.2, "mean_absolute_difference_as_percent_of_the_mean_size": 4.4, "mean_absolute_difference_in_changes_between_members_as_percent_of_their_mean_size": 8.3}, "PBEsol against r²SCAN+rVV10": {"on_each_member's_sign": {"agree": 3, "disagree": 0}, "on_each_pair's_order": {"agree": 3, "disagree": 0}, "mean_difference": 0.767, "mean_absolute_difference_as_percent_of_the_mean_size": 2.8, "mean_absolute_difference_in_changes_between_members_as_percent_of_their_mean_size": 8.3}, "LDA against r²SCAN+rVV10": {"on_each_member's_sign": {"agree": 3, "disagree": 0}, "on_each_pair's_order": {"agree": 3, "disagree": 0}, "mean_difference": -1.23, "mean_absolute_difference_as_percent_of_the_mean_size": 4.5, "mean_absolute_difference_in_changes_between_members_as_percent_of_their_mean_size": 22.2}}}, {"quantity": "the polar phase's e33, in C/m²", "methods_and_checks": ["DFT, for one domain at 0 K, from structures that the learned potential PET-MAD proposed. Each functional has its own relaxations. Signs are for an axis along the polarisation, as counted from the fluorite structure. This quantity wasn't checked against measurements in HfO2 or ZrO2."], "members": [{"member": "-2%", "r²SCAN+rVV10": -1.14, "r²SCAN": -1.02, "PBEsol": -1.05, "LDA": -1.29}, {"member": "0%", "r²SCAN+rVV10": -2.06, "r²SCAN": -2.01, "PBEsol": -1.89, "LDA": -1.98}, {"member": "2%", "r²SCAN+rVV10": -2.43, "r²SCAN": -2.31, "PBEsol": -2.35, "LDA": -2.62}], "agreement": {"margin": 0.015, "all methods": {"on_each_member's_sign": {"agree": 3, "disagree": 0}, "on_each_pair's_order": {"agree": 3, "disagree": 0}}, "r²SCAN against r²SCAN+rVV10": {"on_each_member's_sign": {"agree": 3, "disagree": 0}, "on_each_pair's_order": {"agree": 3, "disagree": 0}, "mean_difference": 0.0967, "mean_absolute_difference_as_percent_of_the_mean_size": 5.2, "mean_absolute_difference_in_changes_between_members_as_percent_of_their_mean_size": 5.4}, "PBEsol against r²SCAN+rVV10": {"on_each_member's_sign": {"agree": 3, "disagree": 0}, "on_each_pair's_order": {"agree": 3, "disagree": 0}, "mean_difference": 0.113, "mean_absolute_difference_as_percent_of_the_mean_size": 6.0, "mean_absolute_difference_in_changes_between_members_as_percent_of_their_mean_size": 7.0}, "LDA against r²SCAN+rVV10": {"on_each_member's_sign": {"agree": 3, "disagree": 0}, "on_each_pair's_order": {"agree": 3, "disagree": 0}, "mean_difference": -0.0867, "mean_absolute_difference_as_percent_of_the_mean_size": 7.5, "mean_absolute_difference_in_changes_between_members_as_percent_of_their_mean_size": 20.9}}}, {"quantity": "the polar phase's d33 with its plane clamped, in pm/V", "methods_and_checks": ["DFT, for one domain at 0 K, from structures that the learned potential PET-MAD proposed. Each functional has its own relaxations. Signs are for an axis along the polarisation, as counted from the fluorite structure. This quantity wasn't checked against measurements in HfO2 or ZrO2."], "members": [{"member": "-2%", "r²SCAN+rVV10": -2.86, "r²SCAN": -2.56, "PBEsol": -2.71, "LDA": -3.2}, {"member": "0%", "r²SCAN+rVV10": -5.67, "r²SCAN": -5.56, "PBEsol": -5.34, "LDA": -5.4}, {"member": "2%", "r²SCAN+rVV10": -7.16, "r²SCAN": -6.76, "PBEsol": -7.21, "LDA": -7.97}], "agreement": {"margin": 0.05, "all methods": {"on_each_member's_sign": {"agree": 3, "disagree": 0}, "on_each_pair's_order": {"agree": 3, "disagree": 0}}, "r²SCAN against r²SCAN+rVV10": {"on_each_member's_sign": {"agree": 3, "disagree": 0}, "on_each_pair's_order": {"agree": 3, "disagree": 0}, "mean_difference": 0.27, "mean_absolute_difference_as_percent_of_the_mean_size": 5.2, "mean_absolute_difference_in_changes_between_members_as_percent_of_their_mean_size": 6.7}, "PBEsol against r²SCAN+rVV10": {"on_each_member's_sign": {"agree": 3, "disagree": 0}, "on_each_pair's_order": {"agree": 3, "disagree": 0}, "mean_difference": 0.143, "mean_absolute_difference_as_percent_of_the_mean_size": 3.4, "mean_absolute_difference_in_changes_between_members_as_percent_of_their_mean_size": 8.8}, "LDA against r²SCAN+rVV10": {"on_each_member's_sign": {"agree": 3, "disagree": 0}, "on_each_pair's_order": {"agree": 3, "disagree": 0}, "mean_difference": -0.293, "mean_absolute_difference_as_percent_of_the_mean_size": 9.1, "mean_absolute_difference_in_changes_between_members_as_percent_of_their_mean_size": 25.1}}}, {"quantity": "the monoclinic phase's static permittivity normal to the film, with its long axis (when stress-free) along the film's normal and its twofold axis in the film's plane", "methods_and_checks": ["DFT, for one domain at 0 K, from structures that the learned potential PET-MAD proposed. Each functional has its own relaxations. Against measurements, the static permittivity of stress-free cells in r²SCAN+rVV10 had errors of −31 to +145% (8 values) in HfO2 and its alloys and −11 to +27% (6 values) in ZrO2 and its alloys."], "members": [{"member": "-2%", "r²SCAN+rVV10": 16.0, "r²SCAN": 16.2, "PBEsol": 16.5, "LDA": 15.7}, {"member": "0%", "r²SCAN+rVV10": 16.3, "r²SCAN": 16.7, "PBEsol": 16.9, "LDA": 16.0}], "agreement": {"margin": 0.2, "all methods": {"on_each_member's_sign": {"agree": 2, "disagree": 0}, "on_each_pair's_order": {"agree": 1, "disagree": 0}}, "r²SCAN against r²SCAN+rVV10": {"on_each_member's_sign": {"agree": 2, "disagree": 0}, "on_each_pair's_order": {"agree": 1, "disagree": 0}, "mean_difference": 0.3, "mean_absolute_difference_as_percent_of_the_mean_size": 1.9, "mean_absolute_difference_in_changes_between_members_as_percent_of_their_mean_size": 66.7}, "PBEsol against r²SCAN+rVV10": {"on_each_member's_sign": {"agree": 2, "disagree": 0}, "on_each_pair's_order": {"agree": 1, "disagree": 0}, "mean_difference": 0.55, "mean_absolute_difference_as_percent_of_the_mean_size": 3.4, "mean_absolute_difference_in_changes_between_members_as_percent_of_their_mean_size": 33.3}, "LDA against r²SCAN+rVV10": {"on_each_member's_sign": {"agree": 2, "disagree": 0}, "on_each_pair's_order": {"agree": 1, "disagree": 0}, "mean_difference": -0.3, "mean_absolute_difference_as_percent_of_the_mean_size": 1.9, "mean_absolute_difference_in_changes_between_members_as_percent_of_their_mean_size": 0.0}}}]}